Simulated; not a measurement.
{"property": "core-level binding energies and their shifts (XPS)", "surface": "bare β-Si₃N₄(0001)", "species": "HCOOH (formic acid), adsorbed whole. 1 of its O is bonded to 1 Si of the surface; its C is bonded to 1 N of the surface. It donates 1 hydrogen bond.", "structure_from": "r²SCAN+rVV10 in our DFT code relaxed it, after a search with a learned potential. It's the lowest structure found in which the adsorbate stays whole, but the search also met a lower product of a reaction. In that functional it lies at -2.83 eV from the clean slab and the free adsorbate.", "series": ["Core levels after adsorption of HCOOH on β-Si₃N₄(0001), changing how the surface is ended"], "slab": "The slab was cut from the bulk crystal, with five atomic planes. Its lowest layers are held at the bulk's places, and their cut bonds are capped with H. Its top was annealed with the learned potential PET-MAD-S 1.6, and r²SCAN+rVV10 then chose among several forms. Here its cell has 45 Si, 60 N, 20 H, 2 O and C in all, on 1.50 nm², which makes 0.67 of the added species per nm². This is the cleaved face, whose threefold Si and twofold N atoms have states in the gap. The crystal's own narrow channels run straight through the slab, to its held back. The clean face is metastable, as a rearranged form of a slab of 123 atoms lies about 1.5 eV lower in r²SCAN+rVV10.", "definition": "A binding energy is the energy that takes one electron out of that atom's core shell, with the other electrons relaxed and the nuclei held, as in the main line of an X-ray photoelectron spectrum (XPS). It counts from the clean face's vacuum level, with the substrate's own lines held where they are on the clean face, as spectra are aligned in practice. A measured spectrum counts from the sample's Fermi level, and so lies several eV lower, so it's the distances between the lines here, the substrate's included, that compare with one. A shift is this line less the other, so that a positive one is a higher binding energy. Its initial-state part is the change in the depth of the shell's Kohn–Sham level without a hole, and its final-state part is the rest, which is negative where the hole is better screened. Satellites, multiplets and vibrations are left out.", "method": "Plane-wave PAW DFT in VASP 6.6.1, in r²SCAN, HSE06 and PBEsol, all on that one structure, with a cutoff of 450 eV, real-space projectors, Gaussian smearing of 0.05 eV, the Γ point, and the Coulomb kernel cut off across the vacuum. The PAW files are Si_GW, N_GW, H, O and C. Each energy is the difference of two self-consistent total energies, with and without the hole (ΔSCF). The hole is spherical and has no spin, and the rest of the core is frozen. The runs have no spin. The electron leaves the slab. Our own classical correction turns the thin slab, with a hole in every cell, into a thick solid with one hole. It treats the hole as a charge in a layered dielectric (after Komsa and Pasquarello, Phys. Rev. Lett. 110, 095505, 2013), whose permittivity is the slab's own answer to a field in r²SCAN. With a hole the bands' fillings are held, with few or no empty bands, so VASP's warnings of too few bands and of their order are expected. The energy is minimised until a step gains under 3 meV, or for at most 16 steps (twice, if those still gain over 30), in PBEsol from the ground state's orbitals, and then in each other functional from the last one's. That aims at the state which grows out of the ground state, though where the hole pulls an empty level down, electrons can drift into it. Charges are Bader's, from critic2, and count the hole's own. They're only a rough guide to a shift, since a hole makes its atom's basin swell, and the border between two atoms of one element moves easily. So a species' gain of Bader electrons overstates what the hole draws from the slab, most of all where its atom is bonded to the surface. A bond here is a distance within about 0.4 Å of the sum of two covalent radii.", "scale": "The calculation gives only differences, so each functional is made to match one measured line of each element, which no shift depends on: O 1s at 539.9 eV in H2O gas (as given by Ozaki et al., 2016); C 1s at 290.84 eV in CH4 gas (as given by Wang and Chong, 2025); Si 2p3/2 at 107.1 eV in SiH4 gas (our estimate from the 107.3 eV that Ozaki et al., 2016 give for Si 2p, which we take for the doublet's centre); N 1s at 405.52 eV in NH3 gas (as given by Jana and Herbert, 2023).", "known_errors": "Our lab check was on OH, water and small molecules on oxides, half of them on TiO₂. r²SCAN missed 14 measured shifts between two lines of one element in one sample by 0.30 eV on average, or 11% of their mean size (HSE06 by 0.31 eV and PBEsol by 0.29 eV), and by 1.1 at most, and had the right sign in 14 of the 14 of 0.2 eV or more. It missed 4 distances between lines of unlike elements by 0.34 eV on average, or 0.16% (HSE06 by 0.26 eV and PBEsol by 0.53 eV), and by 0.5 at most. That met our own marks. It had no case like this one, with such a species on this sort of substrate, so these values' errors may be larger. On the molecules by which we chose the PAW files, r²SCAN's shifts differed on average from those of all-electron PySCF, whose whole core relaxes, by 0.03 eV for O (2%; 8 molecules; 0.05 eV in the final-state part alone), 0.05 eV for C (1%; 10 molecules; 0.03 eV in the final-state part alone), 0.18 eV for Si (7%; 6 molecules; 0.11 eV in the final-state part alone) and 0.04 eV for N (1%; 8 molecules; 0.02 eV in the final-state part alone). In tests on a few insulators and semiconductors, a line moved by 0.03 eV on average and 0.16 at most with the holes twice as far apart, at the same coverage (21 holes, in PBEsol); by 0.03 eV on average and 0.10 at most with a thicker slab (9 holes, in PBEsol); by 0.01 eV on average and 0.08 at most with a finer k-mesh (15 holes, in PBEsol); by 0.03 eV on average and 0.13 at most with a cutoff of 600 eV and exact projectors (9 holes, in r²SCAN). Between our thin slabs of one compound, the distance of the substrate's own lines from each other varies by up to about 0.4 eV (0.7 in SrTiO₃). No shift of a surface species from a free molecule was checked against measurements, and such a one also has the error of the face's vacuum level. The lines are for this coverage, and include the field of the species in the other cells. In three PBEsol tests outside metals, a quarter of the coverage moved a line by 0.14 to 0.37 eV, or 14 to 27% of the species' change to the vacuum level. A line also depends on its structure: bonds 0.02 Å shorter moved one molecule's Hf 4f by 0.22 eV.", "substrate": {"about": "Its own lines are of a hole on one atom near the clean slab's middle, which is only 3 Å under its outermost atoms, moved by their initial-state shifts to the mean of that element's atoms there.", "binding_energy_eV": {"Si 2p3/2": {"r²SCAN": 106.81, "HSE06": 106.81, "PBEsol": 106.73}, "N 1s": {"r²SCAN": 402.64, "HSE06": 402.66, "PBEsol": 402.81}}, "standard_deviation_of_those_atoms'_levels_in_r²SCAN_eV": {"Si": 0.15, "N": 0.25}, "electronic_permittivity_in_the_slab's_middle_in_r²SCAN": 4.3, "change_of_the_vacuum_level_from_the_clean_face's_in_r²SCAN_eV": 0.04}, "lines": [{"line": "O 1s", "atom": "O1", "which_is": "O in HCOOH, bonded to C, and to Si of the surface", "atoms_like_it_with_itself": 1, "bond_lengths_ang": {"C": [1.38], "surface Si": [1.65]}, "height_over_the_clean_face's_outermost_heavy_atom_ang": 1.0, "binding_energy_eV": {"r²SCAN": 537.48, "HSE06": 537.43, "PBEsol": 537.57}, "shifts": [{"from": "free HCOOH's O bonded to C", "eV": {"HSE06": -1.45}, "initial-state_part_in_r²SCAN_eV": 0.52, "final-state_part_in_r²SCAN_eV": -1.92}], "in_r²SCAN": {"bader_charge_without_and_with_the_hole_e": [-0.79], "species'_gain_of_bader_electrons_with_the_hole": 0.33, "correction_for_the_hole's_images_already_included_eV": 1.97}}, {"line": "C 1s", "atom": "C2", "which_is": "C in HCOOH, bonded to H and 2 O, and to N of the surface", "atoms_like_it_with_itself": 1, "bond_lengths_ang": {"H": [1.09], "O": [1.37, 1.38], "surface N": [1.52]}, "height_over_the_clean_face's_outermost_heavy_atom_ang": 1.1, "binding_energy_eV": {"r²SCAN": 294.6, "HSE06": 294.71, "PBEsol": 294.47}, "shifts": [{"from": "free HCOOH's C bonded to H and 2 O", "eV": {"r²SCAN": -1.13, "HSE06": -1.21, "PBEsol": -1.12}, "initial-state_part_in_r²SCAN_eV": 1.16, "final-state_part_in_r²SCAN_eV": -2.29}], "in_r²SCAN": {"bader_charge_without_and_with_the_hole_e": [1.56, 0.35], "species'_gain_of_bader_electrons_with_the_hole": 0.66, "correction_for_the_hole's_images_already_included_eV": 1.99}}, {"line": "O 1s", "atom": "O3", "which_is": "O in HCOOH, bonded to H and C", "atoms_like_it_with_itself": 1, "bond_lengths_ang": {"H": [0.97], "C": [1.37]}, "hydrogen_bonds": ["donated to N, 2.35 Å from the H"], "binding_energy_eV": {"r²SCAN": 537.98, "HSE06": 537.96, "PBEsol": 537.98}, "shifts": [{"from": "free HCOOH's O bonded to H and C", "eV": {"r²SCAN": -2.77, "HSE06": -2.79, "PBEsol": -2.79}, "initial-state_part_in_r²SCAN_eV": -1.04, "final-state_part_in_r²SCAN_eV": -1.73}], "in_r²SCAN": {"bader_charge_without_and_with_the_hole_e": [-1.22, -0.73], "species'_gain_of_bader_electrons_with_the_hole": 0.31, "correction_for_the_hole's_images_already_included_eV": 2.02}}, {"line": "Si 2p3/2", "atom": "Si4", "which_is": "surface Si bonded to 3 N, and to O of the species", "atoms_like_it_with_itself": 1, "bond_lengths_ang": {"N": [1.63, 1.77, 1.83], "species O": [1.65]}, "height_over_the_clean_face's_outermost_heavy_atom_ang": -0.2, "binding_energy_eV": {"r²SCAN": 106.6, "HSE06": 106.61, "PBEsol": 106.53}, "shifts": [{"from": "the substrate's own line", "eV": {"r²SCAN": -0.21, "HSE06": -0.21, "PBEsol": -0.2}, "initial-state_part_in_r²SCAN_eV": -0.41, "final-state_part_in_r²SCAN_eV": 0.2}], "in_r²SCAN": {"bader_charge_without_and_with_the_hole_e": [3.1, 3.1], "correction_for_the_hole's_images_already_included_eV": 1.84}}, {"line": "N 1s", "atom": "N5", "which_is": "surface N bonded to 2 Si, and to C of the species", "atoms_like_it_with_itself": 1, "bond_lengths_ang": {"Si": [1.65, 1.78], "species C": [1.52]}, "height_over_the_clean_face's_outermost_heavy_atom_ang": -0.2, "binding_energy_eV": {"r²SCAN": 403.89, "HSE06": 403.99, "PBEsol": 404.01}, "shifts": [{"from": "the substrate's own line", "eV": {"r²SCAN": 1.26, "HSE06": 1.33, "PBEsol": 1.19}, "initial-state_part_in_r²SCAN_eV": 1.23, "final-state_part_in_r²SCAN_eV": 0.03}], "in_r²SCAN": {"bader_charge_without_and_with_the_hole_e": [-1.92, -1.52], "correction_for_the_hole's_images_already_included_eV": 1.85}}], "agreement_of_the_functionals": {"shifts_whose_sign_they_agree_on": 5, "shifts_whose_sign_they_disagree_on": 0, "their_mean_span": "0.06 eV, or 5% of the shifts' mean size"}, "clean_face's_top_atoms'_binding_energies_in_r²SCAN_eV": ["N bonded to 3 Si, 0.0 Å deep: 404.16", "Si bonded to 3 N, 0.5 Å deep: 107.24", "N bonded to 2 Si, 0.2 Å deep: 401.74", "Si bonded to 4 N, 1.6 Å deep: 106.64", "N bonded to 3 Si, 1.7 Å deep: 402.12", "N bonded to 3 Si, 1.7 Å deep: 402.98"], "structure": {"about": "In Å, with z along the outward normal. The atoms with lines are numbered, and the rest of the species and the slab's nearest atoms follow.", "cell_ang": [[13.158, 0.0, 0.0], [-6.579, 11.395, 0.0], [0.0, 0.0, 20.0]], "atoms": ["O1 0.00 0.00 0.00", "C2 0.37 -1.33 0.09", "O3 1.69 -1.45 0.44", "Si4 -0.63 0.95 -1.19", "N5 0.05 -2.05 -1.22", "H 2.18 -0.74 -0.01", "H -0.23 -1.82 0.86", "N -2.25 1.17 -1.22", "Si -0.66 -3.52 -1.45", "N 0.00 0.29 -2.70", "Si 0.67 -1.27 -2.70", "N 0.18 2.57 -0.97", "N 2.70 1.23 -1.18", "N 2.38 -1.15 -2.62", "N -1.76 -3.59 -2.70", "N 0.21 -4.92 -0.96", "Si -3.15 1.27 -2.59", "N 0.17 -2.15 -4.12", "Si -0.53 1.07 -4.13", "Si 1.84 2.57 -1.42", "Si 3.10 0.44 -2.60", "N 4.35 -2.55 -1.20", "Si -0.60 4.02 -1.45", "N 2.30 -3.90 -2.68", "N -2.24 1.22 -4.13", "Si 3.42 -2.54 -2.60", "Si -0.83 -3.56 -4.18", "Si 1.90 -4.97 -1.43", "N 0.20 2.66 -4.12", "N -1.77 3.96 -2.69"]}, "run_times": ["the ground state of a slab in VASP, in PBEsol and then r²SCAN and then HSE06, with its answer to a field (128 atoms): 1,019 s on 16 vCPUs (AMD EPYC).", "a core hole of a slab in VASP, in PBEsol and then r²SCAN and then HSE06, 5 runs (128 atoms): 507 to 851 s each on 16 vCPUs (AMD EPYC, Intel Xeon)."]}